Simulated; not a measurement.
{"formula": "IrInGa", "space_group": "Pnma", "property": "optical response and colour of a metal", "method": {"name": "r²SCAN", "program": "dft", "known_error": "In our tests on 21 metals, its reflectance near 633 nm missed the measured one by 4 percentage points in the median, but by 19 to 28 in copper, TiN and AuAl₂, and in an earlier test by 38 in VN."}, "notes": ["The spectrum is that of independent particles, without local fields or spin–orbit coupling. The free electrons' damping isn't calculated, but taken as 0.1 eV. The transitions between bands are smeared by 0.1 eV, and their lifetimes, which would smooth peaks and dips, are left out.", "A reflectance is a flat surface's at normal incidence, and the colour is that of its mirror reflection in daylight. They and ε are means over polarisations. The film is free-standing and has that mean ε, and the sunlight is AM1.5G. The sphere is far smaller than the wavelength, and a value for a range is a mean over photon energy.", "The lowest plasmon is taken as the first energy at which ε₁ rises through zero with an ε₂ under 2, or under 5 if that zero is sharp. The strongest peak of energy loss can lie far higher. Over 8 eV ε₁ often grazes zero, so the plasmon can be many eV wide, and another zero could have counted. Its energy hasn't been tested against measurement."], "structure": {"cell": {"a": 6.352, "b": 3.9, "c": 8.29}, "sites": [["Ir", "4c", 0.2349, 0.25, 0.1502], ["In", "4c", 0.45, 0.25, 0.846], ["Ga", "4c", 0.3619, 0.25, 0.4541]], "relaxed_in": "r²SCAN", "starting_structure": "a calculated one from the Alexandria database"}, "values": {"unscreened_plasma_energy_of_free_electrons_eV": 4.99, "least_unscreened_plasma_energy_over_polarisations_eV": 4.23, "polarisation_of_plasmon_and_onset": "along b", "lowest_plasmon_eV": 15.25, "interband_onset_eV": null, "reflectance_percent": {"450 nm": 44, "550 nm": 47, "633 nm": 49, "650 nm": 51}, "permittivity_at_633_nm": {"ε1": 0.39, "ε2": 17}, "interband_ε2": {"0.5 eV": 28, "0.75 eV": 23, "1 eV": 25, "1.25 eV": 19, "1.5 eV": 18, "2 eV": 16, "3 eV": 14, "5 eV": 11}, "colour_CIELAB": {"L*": 75, "a*": -1, "b*": 3, "C*": 3}, "sunlight_absorbed_by_an_opaque_piece_percent": 45, "daylight_through_a_10_nm_film_percent": 28, "width_of_hyperbolic_range_eV": 0.0, "absorption_of_a_small_sphere_in_water_um2_per_um3": {"400 to 700 nm": 14, "700 to 1350 nm": 6.3}, "mean_interband_ε2_from_800_to_2500_nm": 22}, "ground_state": {"method": "r²SCAN", "program": "dft", "energy_above_hull_meV_per_atom": 3, "magnetic_order": "none"}, "notes_on_the_results": {"notes": ["The free electrons' plasma energy is 4.99 eV (4.2 along a, 6.1 along b and 4.4 along c). The plasmon is given for light polarised along b, where the crystal conducts best. That polarisation's ε₁ first rises through zero at 2.06 eV, but with an ε₂ of 13 that is too damped to count as a plasmon. The lowest zero that is sharp, or has little loss, is the plasmon at 15.25 eV.", "For light polarised along b, the ε₂ of the transitions between bands is already over 1 at 0.3 eV, the lowest energy that is looked at, so no onset is given. A clear window, in which it stays under 1 just above the plasmon, is looked for only where the plasmon lies under 5 eV.", "At 633 nm, by axis, ε is −2.7 + 27i along a, −1.3 + 14i along b and 5.1 + 11i along c. Depending on the polarisation, it reflects 60% along a, 50% along b and 38% along c, a contrast of 22 points.", "The absorption of a small sphere of it in water has no strong, clear peak between 0.5 and 5 eV, but rises to 49 μm² per μm³ by 5 eV. The sphere's plasmon needs ε₁ near −3.5 and a small ε₂.", "From 0.79 eV to 2.85 eV, ε₁ is negative for one polarisation and positive for another, and that is the widest of several such stretches. But to count as hyperbolic it has to be larger in size than ε₂ in both, and no such range is 0.05 eV wide. Within that stretch it comes nearest at 1.43 eV, where ε is 12 + 25i along a, −7.7 + 15i along b and 2.1 + 15i along c."]}, "run_times": {"this_property": ["r²SCAN single point with independent-particle optics (12 atoms, 320 k-points, 160-point k-mesh for the optics, 169 bands, k·p interpolation between the k-points): 2.3 min on 4 vCPUs (AMD EPYC)."]}}